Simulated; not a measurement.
{"formula": "SrPd3O6", "space_group": "Cmmm", "property": "relaxed structure and formation energy", "method": {"name": "r²SCAN", "program": "dft", "known_error": "On oxides and halides in our tests, it missed measured formation enthalpies by 0.07 eV per atom and volumes by 1% on average. Its competing phases and elements may have used any of our builds. Put on one zero, their energies agreed within 0.13 meV per atom in nine of ten, but about one magnetic run in fifty ended in another state."}, "notes": ["A learned potential took the relaxation's first steps, and DFT finished it. No distortion of lower symmetry was looked for, except any that an order of spins or orbitals brings, so the crystal may be unstable against one.", "The hull is built from a list of measured and predicted phases of these elements, in the same method. Most of those were relaxed by a learned potential and then loosely by DFT, which in a few left the potential's cell as it was.", "In our tests the cohesive energies of 22 transition metals missed by 0.4 eV per atom on average, and a compound carries its elements' errors in proportion.", "A label such as Pd1 counts that element's sites, in the structure's order.", "The formation energy is relative to fcc Sr (ferromagnetic in r²SCAN, unlike the real metal; the moments lower that metal by about 8 meV per Sr atom), fcc Pd (ferromagnetic in r²SCAN, unlike the real metal; the moments lower that metal by about 10 meV per Pd atom) and O₂ molecules.", "Our list of phases has no other structure of this formula, so none was compared."], "caution": "Some of these results are doubtful; see the notes after them.", "values": {"formation_energy_eV_per_atom": -1.091, "energy_above_hull_meV_per_atom": 0, "cohesive_energy_eV_per_atom": 4.21, "band_gap_eV": 0.0, "states_at_fermi_level_per_eV_per_atom": 0.07, "unenhanced_sommerfeld_coefficient_mJ_per_K2_per_mol_of_atoms": 0.17, "density_g_per_cm3": 6.89, "volume_Å3_per_atom": 12.12, "magnetic_order": "none", "dimensions_of_bonding": 3, "is_polar": false, "nearest_neighbours_Å": {"Pd–O": 1.99, "Sr–O": 2.42}, "neighbours": {"Sr": "8 O (4 at 2.42 and 4 at 2.57 Å)", "Pd1": "4 O at 2.00 Å [PdO₄ square, angles 85 to 95°]", "Pd2": "6 O (2 at 1.99 and 4 at 2.05 Å) [PdO₆ octahedron, angles 78 to 102°]", "O1": "2 Pd at 1.99 Å (134° apart) and 2 Sr at 2.42 Å", "O2": "3 Pd (1 at 2.00 and 2 at 2.05 Å) and 1 Sr at 2.57 Å"}, "shortest_distances_of_other_pairs_Å": {"Sr–Sr": 3.19, "Pd–Pd": 3.19, "Sr–Pd": 3.55}, "lowest_mixture_of_other_formulas": [{"formula": "SrPd8O16", "space_group": "P-1", "share_of_atoms": 0.417, "formation_energy_eV_per_atom": -0.712, "structure_is_by_analogy": true}, {"formula": "Sr2Pd3O8", "space_group": "C2/m", "share_of_atoms": 0.361, "formation_energy_eV_per_atom": -1.389, "structure_is_from": "Alexandria"}, {"formula": "SrPd3O4", "space_group": "Pm-3n", "share_of_atoms": 0.222, "formation_energy_eV_per_atom": -1.309, "structure_is_from": "the Materials Project"}], "energy_above_that_mixture_meV_per_atom": -2}, "structure": {"cell": {"a": 7.314, "b": 10.38, "c": 3.192}, "sites": [["Sr", "2a", 0, 0, 0], ["Pd", "2b", 0.5, 0, 0], ["Pd", "4f", 0.25, 0.25, 0.5], ["O", "4j", 0, 0.1751, 0.5], ["O", "8p", 0.201, 0.3695, 0]], "relaxed_in": "r²SCAN", "before_relaxation": {"source": "a calculated one, made by putting other elements into a structure from the Materials Project or the Crystallography Open Database and relaxing it with the learned potential PET-OMat", "space_group": "Cmmm", "cell": {"a": 7.312, "b": 10.484, "c": 3.283}, "sites": [["Sr", "2a", 0, 0, 0], ["Pd", "2b", 0.5, 0, 0], ["Pd", "4f", 0.25, 0.25, 0.5], ["O", "4j", 0, 0.1724, 0.5], ["O", "8p", 0.1995, 0.3685, 0]]}}, "notes_on_the_results": {"notes": ["The states at the Fermi level are averaged over about 0.1 eV. Its bands overlap so little that this average may be what gives it most of them, so they and the Sommerfeld coefficient are only rough.", "Through its 8 O, Sr shares edges with 2 Sr and 10 Pd. Through its 4 O, Pd1 shares edges with 2 Sr, and corners with 8 Pd (Pd–O–Pd 123°). Through its 6 O, Pd2 shares edges with 4 Sr and 2 Pd, and corners with 6 Pd (Pd–O–Pd 123 to 134°).", "The relaxed crystal is itself among the listed phases, one from OQMD.", "No lower state came from starting with parallel or opposed spins.", "Any gap is under 0.05 eV, as the valence and conduction bands touch or nearly do.", "Its bands, in r²SCAN, touch or overlap only slightly, and that functional can close a real gap."]}, "run_times": {"relaxation_and_ground_state": ["r²SCAN single point, 6 runs (10 atoms): from 8 s (256 k-points, light settings) to 30 s (105 k-points, spin-polarised) on 4 vCPUs (AMD EPYC), summing to 79 s.", "r²SCAN single point, 4 runs (spin-polarised, light settings): from 7 s to 16 s (both of those: 20 atoms, 128 k-points) on 16 vCPUs (AMD EPYC), summing to 41 s.", "r²SCAN relaxation (10 atoms, 300 k-points, 5 steps): 13 s on 4 vCPUs (Intel Xeon 6975P-C).", "r²SCAN single point with band energies, 2 runs (10 atoms, 360 k-points): 11 s (bands at 8 k-points) and 18 s (bands at 322 k-points) on 4 vCPUs (Intel Xeon 6975P-C).", "r²SCAN single point with band energies (10 atoms, 360 k-points, bands at 961 k-points): 15 s on 16 vCPUs (Intel Xeon).", "Together these used 23 vCPU-minutes."]}}